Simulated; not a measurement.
{"formula": "MnRh2Ga3", "space_group": "P4/mmm", "property": "optical response and colour of a metal", "method": {"name": "r²SCAN", "program": "dft", "known_error": "In our tests on 21 metals, its reflectance near 633 nm missed the measured one by 4 percentage points in the median, but by 19 to 28 in copper, TiN and AuAl₂, and in an earlier test by 38 in VN."}, "notes": ["The spectrum is that of independent particles, without local fields or spin–orbit coupling. The free electrons' damping isn't calculated, but taken as 0.1 eV. The transitions between bands are smeared by 0.1 eV, and their lifetimes, which would smooth peaks and dips, are left out.", "A reflectance is a flat surface's at normal incidence, and the colour is that of its mirror reflection in daylight. They and ε are means over polarisations. The film is free-standing and has that mean ε, and the sunlight is AM1.5G. The sphere is far smaller than the wavelength, and a value for a range is a mean over photon energy.", "These are the figures of the magnetic order that is given, and can change much with that order. The plasma energy and colour can be far off if the moments are false.", "The lowest plasmon is taken as the first energy at which ε₁ rises through zero with an ε₂ under 2, or under 5 if that zero is sharp. The strongest peak of energy loss can lie far higher. Over 8 eV ε₁ often grazes zero, so the plasmon can be many eV wide, and another zero could have counted. Its energy hasn't been tested against measurement.", "The remaining notes are on the crystal's structure and ground state.", "r²SCAN can give a metal moments that are too large, or that the real one lacks, and can choose the wrong order."], "values": {"unscreened_plasma_energy_of_free_electrons_eV": 3.77, "least_unscreened_plasma_energy_over_polarisations_eV": 3.68, "polarisation_of_plasmon_and_onset": "none, as they are those of the mean ε", "lowest_plasmon_eV": 18.95, "interband_onset_eV": null, "reflectance_percent": {"450 nm": 48, "550 nm": 47, "633 nm": 52, "650 nm": 53}, "permittivity_at_633_nm": {"ε1": -1.3, "ε2": 16}, "interband_ε2": {"0.5 eV": 64, "0.75 eV": 46, "1 eV": 35, "1.25 eV": 32, "1.5 eV": 24, "2 eV": 15, "3 eV": 13, "5 eV": 7.3}, "plasmonic_quality_−ε1/ε2_at_633_nm": 0.08, "colour_CIELAB": {"L*": 75, "a*": 3, "b*": 0, "C*": 3}, "sunlight_absorbed_by_an_opaque_piece_percent": 43, "daylight_through_a_10_nm_film_percent": 29, "width_of_hyperbolic_range_eV": 0.0, "absorption_of_a_small_sphere_in_water_um2_per_um3": {"400 to 700 nm": 16, "700 to 1350 nm": 5.4}, "mean_interband_ε2_from_800_to_2500_nm": 38}, "structure": {"cell": {"a": 2.938, "c": 9.516}, "sites": [["Mn", "1a", 0, 0, 0], ["Rh", "2g", 0, 0, 0.3382], ["Ga", "1d", 0.5, 0.5, 0.5], ["Ga", "2h", 0.5, 0.5, 0.1731]], "relaxed_in": "r²SCAN", "starting_structure": "a calculated one from the Alexandria database"}, "ground_state": {"method": "r²SCAN", "program": "dft", "energy_above_hull_meV_per_atom": 50, "magnetic_order": "antiferromagnetic"}, "notes_on_the_results": {"notes": ["The free electrons' plasma energy is 3.77 eV (3.8 across c and 3.7 along c). The mean ε₁ first rises through zero at 2.05 eV, but with an ε₂ of 15 that is too damped to count as a plasmon. The lowest zero that is sharp, or has little loss, is the plasmon at 18.95 eV.", "Up to 8 eV, the mean ε₂ of the transitions between bands has a local peak of 9.9 at 6.6 eV. It is already over 1 at 0.3 eV, the lowest energy that is looked at, so no onset is given. A clear window, in which it stays under 1 just above the plasmon, is looked for only where the plasmon lies under 5 eV.", "At 633 nm, by axis, ε is 0.97 + 16i across c and −5.9 + 14i along c. Depending on the polarisation, it reflects 49% across c and 58% along c, a contrast of 9 points.", "The absorption of a small sphere of it in water has no strong, clear peak between 0.5 and 5 eV, but rises to 43 μm² per μm³ by 5 eV. The sphere's plasmon needs ε₁ near −3.5 and a small ε₂.", "From 2.98 eV to 4.50 eV, ε₁ is negative for one polarisation and positive for another, and that is the widest of several such stretches. But to count as hyperbolic it has to be larger in size than ε₂ in both, and no such range is 0.05 eV wide. Within that stretch it comes nearest at 4.08 eV, where ε is 0.71 + 7.4i across c and −0.81 + 8.5i along c."]}, "run_times": {"this_property": ["r²SCAN single point with independent-particle optics (12 atoms, 576 k-points, 288-point k-mesh for the optics, 171 bands, k·p interpolation between the k-points, spin-polarised): 95 s on 16 vCPUs (AMD EPYC)."]}}